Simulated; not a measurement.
{"formula": "Rb3NaBe2F8", "space_group": "P-3m1", "property": "infrared spectrum", "method": {"name": "r²SCAN, from the harmonic vibrations at Γ and the Born charges", "program": "dft", "known_error": "In our tests of r²SCAN on 200 measured infrared and Raman lines of 41 crystals, half of the frequencies were within 1.6% and nine in ten within 7%, soft ones worst, but no intensity was compared with a measurement."}, "notes": ["By symmetry, the optical modes are 5A1g + 6Eg, seen in Raman spectra alone; 6A2u + 7Eu, seen in infrared spectra alone; and A1u + A2g, seen in neither.", "Only a few kinds of bond are examined in naming a mode's motion, so it may also stretch others.", "The lines are at their harmonic, transverse frequencies. Stability away from Γ wasn't calculated. Intensities are areas, averaged over directions and for a mole of the formula as it's written. A relative one has the largest as 100, and is null where symmetry forbids the line. Brackets give the direction of the field that is absorbed. Only the main shares of the kinetic energy are given.", "The remaining notes are on the crystal's structure and ground state.", "The gap of a halide in r²SCAN is typically 25 to 35% too narrow, by our tests."], "caution": "Some of these results are doubtful; see the notes after them.", "values": {"infrared_active_lines": 13, "strongest_line_cm-1": 762, "its_intensity_km_per_mol": 1760, "total_intensity_km_per_mol": 3604, "highest_polar_longitudinal_frequency_cm-1": 952, "lines": [{"frequency_cm-1": 27, "symmetry": "Eu (⊥ c)", "relative_intensity": 4, "raman_active": false, "kinetic_energy": "Rb 51%, F 47%"}, {"frequency_cm-1": 67, "symmetry": "Eg", "relative_intensity": null, "raman_active": true, "kinetic_energy": "Rb 51%, F 47%"}, {"frequency_cm-1": 77, "symmetry": "Eu (⊥ c)", "relative_intensity": 0, "raman_active": false, "kinetic_energy": "F 51%, Rb 48%"}, {"frequency_cm-1": 83, "symmetry": "A1g", "relative_intensity": null, "raman_active": true, "kinetic_energy": "Rb 88%"}, {"frequency_cm-1": 92, "symmetry": "A2u (∥ c)", "relative_intensity": 0, "raman_active": false, "kinetic_energy": "Rb 97%"}, {"frequency_cm-1": 95, "symmetry": "Eg", "relative_intensity": null, "raman_active": true, "kinetic_energy": "F 82%, Rb 16%", "motion": "turns BeF₄ groups"}, {"frequency_cm-1": 123, "symmetry": "A2u (∥ c)", "relative_intensity": 7, "raman_active": false, "kinetic_energy": "F 45%, Rb 44%"}, {"frequency_cm-1": 136, "symmetry": "Eu (⊥ c)", "relative_intensity": 12, "raman_active": false, "kinetic_energy": "F 51%, Rb 42%"}, {"frequency_cm-1": 138, "symmetry": "Eg", "relative_intensity": null, "raman_active": true, "kinetic_energy": "F 63%, Rb 32%", "motion": "shifts BeF₄ groups"}, {"frequency_cm-1": 144, "symmetry": "A2g", "relative_intensity": null, "raman_active": false, "kinetic_energy": "F 100%", "motion": "turns BeF₄ groups"}, {"frequency_cm-1": 153, "symmetry": "A1u", "relative_intensity": null, "raman_active": false, "kinetic_energy": "F 100%", "motion": "turns BeF₄ groups"}, {"frequency_cm-1": 159, "symmetry": "A1g", "relative_intensity": null, "raman_active": true, "kinetic_energy": "F 81%", "motion": "shifts BeF₄ groups"}, {"frequency_cm-1": 211, "symmetry": "Eu (⊥ c)", "relative_intensity": 12, "raman_active": false, "kinetic_energy": "Na 80%, F 19%"}, {"frequency_cm-1": 230, "symmetry": "A2u (∥ c)", "relative_intensity": 7, "raman_active": false, "kinetic_energy": "Na 85%"}, {"frequency_cm-1": 258, "symmetry": "Eu (⊥ c)", "relative_intensity": 4, "raman_active": false, "kinetic_energy": "F 91%", "motion": "bends BeF₄ groups"}, {"frequency_cm-1": 264, "symmetry": "Eg", "relative_intensity": null, "raman_active": true, "kinetic_energy": "F 99%", "motion": "bends BeF₄ groups"}, {"frequency_cm-1": 381, "symmetry": "Eg", "relative_intensity": null, "raman_active": true, "kinetic_energy": "F 94%", "motion": "bends BeF₄ groups"}, {"frequency_cm-1": 384, "symmetry": "A2u (∥ c)", "relative_intensity": 1, "raman_active": false, "kinetic_energy": "F 90%", "motion": "bends BeF₄ groups"}, {"frequency_cm-1": 385, "symmetry": "Eu (⊥ c)", "relative_intensity": 0, "raman_active": false, "kinetic_energy": "F 91%", "motion": "bends BeF₄ groups"}, {"frequency_cm-1": 387, "symmetry": "A1g", "relative_intensity": null, "raman_active": true, "kinetic_energy": "F 92%", "motion": "bends BeF₄ groups"}, {"frequency_cm-1": 556, "symmetry": "A2u (∥ c)", "relative_intensity": 0, "raman_active": false, "kinetic_energy": "F 98%", "motion": "stretches Be–F symmetrically"}, {"frequency_cm-1": 560, "symmetry": "A1g", "relative_intensity": null, "raman_active": true, "kinetic_energy": "F 100%", "motion": "stretches Be–F symmetrically"}, {"frequency_cm-1": 757, "symmetry": "Eg", "relative_intensity": null, "raman_active": true, "kinetic_energy": "Be 85%, F 15%", "motion": "stretches Be–F antisymmetrically"}, {"frequency_cm-1": 762, "symmetry": "Eu (⊥ c)", "relative_intensity": 100, "raman_active": false, "kinetic_energy": "Be 85%, F 15%", "motion": "stretches Be–F antisymmetrically"}, {"frequency_cm-1": 885, "symmetry": "A2u (∥ c)", "relative_intensity": 55, "raman_active": false, "kinetic_energy": "Be 80%, F 20%", "motion": "stretches Be–F antisymmetrically"}, {"frequency_cm-1": 919, "symmetry": "A1g", "relative_intensity": null, "raman_active": true, "kinetic_energy": "Be 82%, F 18%", "motion": "stretches Be–F antisymmetrically"}]}, "structure": {"cell": {"a": 5.722, "c": 7.452}, "sites": [["Rb", "1a", 0, 0, 0], ["Rb", "2d", "1/3", "2/3", 0.3232], ["Na", "1b", 0, 0, 0.5], ["Be", "2d", "1/3", "2/3", 0.7585], ["F", "2d", "1/3", "2/3", 0.9617], ["F", "6i", 0.1857, 0.8143, 0.6816]], "relaxed_in": "r²SCAN", "starting_structure": "a measured one from the Crystallography Open Database"}, "ground_state": {"method": "r²SCAN", "program": "dft", "energy_above_hull_meV_per_atom": 0, "magnetic_order": "none"}, "notes_on_the_results": {"notes": ["The Born charges, as means over directions and each element's atoms, are 1.22 for Rb, 1.09 for Na, 1.73 for Be and −1.03 for F. A line's dipole needn't follow from the mean Born charges, since their principal values run from −1.41 to −0.81 for F.", "The polar mode at 27 cm⁻¹ is so soft that a small error in the forces would move it far."]}, "run_times": {"this_property": ["r²SCAN DFPT Γ-point phonons, permittivity and Born charges with their ground state (14 atoms, 48 k-points, further k-points of its own for the field's response): 15 s on 16 vCPUs (AMD EPYC)."]}}